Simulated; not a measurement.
{"formula": "NaAsS2", "space_group": "P2_1/c", "property": "the band gap in LAK, TASK, mTASK or HLE17, semilocal stand-ins for a hybrid", "method": {"name": "a meta-GGA made for gaps, starting from the crystal as relaxed in r²SCAN", "program": "VASP 6.6.1", "settings": {"functional": "HLE17"}, "run_in": "HLE17", "in_general": "Each meta-GGA is self-consistent on the ground state's structure and magnetic order, without spin–orbit coupling. Against measured gaps, our mean signed errors for s–p semiconductors and for insulators over 4.5 eV were: TASK +0.1 and −0.5 eV, mTASK +0.4 and +0.5, LAK −0.2 and −2.4, HLE17 −0.3 and −1.7, and r²SCAN −0.6 and −2.5. All were low for oxides with empty d shells, and TASK averaged −0.7 in oxides and fluorides. VASP gives the levels, and our own scripts find the band edges. Any check in GPAW calls Libxc through a wrapper of our own for LAK and HLE17, and makes some of its PAW files afresh.", "caveats": ["HLE17's authors scaled its exchange and correlation empirically, partly to match semiconductors' measured band gaps, and this crystal may have been among those used."]}, "structure": {"cell": {"a": 5.855, "b": 11.526, "c": 5.608, "beta": 90.65}, "sites": [["Na", "4e", -0.0013, 0.1248, 0.2631], ["As", "4e", 0.4423, 0.1444, 0.7499], ["S", "4e", 0.0725, 0.1258, 0.7644], ["S", "4e", 0.4942, 0.6606, 0.1605]], "relaxed_in": "r²SCAN", "starting_structure": "a measured one from the Crystallography Open Database"}, "values": {"band_gap_in_HLE17_in_eV": 1.85, "excess_of_the_least_direct_gap_over_the_band_gap_in_HLE17_in_eV": 0}, "notes_on_the_results": {"notes": ["Band gap in HLE17, by VASP, on the structure that r²SCAN gave: 1.85 eV, direct, at the zone-boundary point k = (0.5, 0, 0). Here k is in the reciprocal axes of the conventional cell.", "Band gap in r²SCAN itself, by our DFT code in the ground state: 1.55 eV, direct, at the zone-boundary point k = (0.5, 0, 0)."]}, "run_times": {"this_calculation": ["VASP, HLE17 ground state and band-edge search (16 atoms, 24 k-points): 5.5 min on 16 vCPUs (AMD EPYC)."]}}